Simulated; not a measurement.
{"formula": "IrPtZn6", "space_group": "Fmmm", "property": "plasma frequency and Fermi velocity", "method": {"name": "r²SCAN", "program": "The DFT code and BoltzTraP2 26.3.1", "known_error": "In our tests on 28 metals, its plasma frequencies missed the measured ones by 13% in the median and were mostly too high, most of all in the magnets Fe and FeSn, at 1.7 and 2.6 times the measured."}, "notes": ["BoltzTraP2 interpolated the bands from 779 irreducible k-points. The sums over the Fermi surface are at 300 K, without spin–orbit coupling. The plasma frequency is Drude's, unscreened. All electrons are taken to have one mean free path λ, which isn't calculated. Correlations that make electrons heavier are left out."], "structure": {"cell": {"a": 5.723, "b": 7.388, "c": 10.62}, "sites": [["Ir", "4a", 0, 0, 0], ["Pt", "4b", 0, 0, 0.5], ["Zn", "8i", 0, 0, 0.2473], ["Zn", "16j", 0.25, 0.25, 0.1215]], "relaxed_in": "r²SCAN", "starting_structure": "a calculated one from the Alexandria database"}, "values": {"plasma_frequency_eV": 6.18, "rms_fermi_velocity_1e5_m_per_s": 8.07, "resistivity_times_mean_free_path_1e-16_ohm_m2": 10.9, "lowest_plasma_frequency_eV": 5.15, "highest_plasma_frequency_eV": 6.82, "resistivity_times_mean_free_path_along_best_axis_1e-16_ohm_m2": 9.19, "resistivity_times_mean_free_path_along_worst_axis_1e-16_ohm_m2": 15.5}, "ground_state": {"method": "r²SCAN", "program": "dft", "energy_above_hull_meV_per_atom": 103, "magnetic_order": "none"}, "notes_on_the_results": {"notes": ["The plasma frequency is 6.82 eV along b, 6.44 along c and 5.15 along a, with a root mean square of 6.18. On their own k-mesh, these sums have 0.31 states per eV and atom at the Fermi level.", "The resistivity times λ is 9.19 × 10⁻¹⁶ Ω m² along b, 9.77 along c and 15.5 along a, with a harmonic mean of 10.9."]}, "run_times": {"this_property": ["r²SCAN single point with band energies (8 atoms, 384 k-points, bands at 129 k-points): 31 s on 4 vCPUs (Intel Xeon).", "r²SCAN single point with band energies, 4 runs (8 atoms, 384 k-points): from 10 s to 17 s (both of those: bands at 320 k-points) on 16 vCPUs, summing to 52 s.", "BoltzTraP2, band interpolation and Boltzmann transport, 3 runs (8 atoms, 5 bands): from 7 s (129 irreducible k-points) to 11 s (779 irreducible k-points) on 4 vCPUs (AMD EPYC), summing to 26 s.", "Together these used 18 vCPU-minutes."]}}